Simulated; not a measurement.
{"formula": "ScNi3", "space_group": "Pm-3m", "property": "relaxed structure and formation energy", "method": {"name": "r²SCAN", "program": "dft", "known_error": "On magnetic metals in our tests, it missed measured formation enthalpies by 0.08 eV per atom and volumes by 2% on average. Its competing phases and elements may have used any of our builds. Put on one zero, their energies agreed within 0.13 meV per atom in nine of ten, but about one magnetic run in fifty ended in another state."}, "notes": ["A learned potential took the relaxation's first steps, and DFT finished it. No distortion of lower symmetry was looked for, except any that an order of spins or orbitals brings, so the crystal may be unstable against one.", "The hull is built from a list of measured and predicted phases of these elements, in the same method. Most of those were relaxed by a learned potential and then loosely by DFT, which in a few left the potential's cell as it was.", "In our tests the cohesive energies of 22 transition metals missed by 0.4 eV per atom on average, and a compound carries its elements' errors in proportion.", "The states at the Fermi level are averaged over about 0.1 eV.", "The formation energy is relative to hcp Sc (ferromagnetic in r²SCAN, unlike the real metal; the moments lower that metal by about 40 meV per Sc atom) and ferromagnetic fcc Ni.", "The relaxed crystal is itself among the listed phases, one from the Materials Project."], "caution": "Some of these results are doubtful; see the notes after them.", "values": {"formation_energy_eV_per_atom": -0.363, "energy_above_hull_meV_per_atom": 38, "cohesive_energy_eV_per_atom": 4.86, "band_gap_eV": 0.0, "states_at_fermi_level_per_eV_per_atom": 0.72, "unenhanced_sommerfeld_coefficient_mJ_per_K2_per_mol_of_atoms": 1.7, "density_g_per_cm3": 7.41, "volume_Å3_per_atom": 12.39, "magnetic_order": "ferromagnetic", "kind_of_order_is_decided_in_this_method": true, "net_moment_μB_per_formula_unit": 0.62, "dimensions_of_bonding": 3, "is_polar": false, "nearest_neighbours_Å": {"Sc–Ni": 2.6}, "neighbours": {"Sc": "12 Ni at 2.60 Å [cuboctahedron]", "Ni": "4 Sc at 2.60 Å and 8 Ni at 2.60 Å [cuboctahedron]"}, "shortest_distances_of_other_pairs_Å": {"Sc–Sc": 3.67}, "lowest_mixture_of_other_formulas": [{"formula": "Sc2Ni7", "space_group": "C2/c", "share_of_atoms": 0.75, "formation_energy_eV_per_atom": -0.361, "structure_is_from": "our own calculations"}, {"formula": "ScNi2", "space_group": "Fd-3m", "share_of_atoms": 0.25, "formation_energy_eV_per_atom": -0.488, "structure_is_from": "the Materials Project"}], "energy_above_that_mixture_meV_per_atom": 29}, "structure": {"cell": {"a": 3.673}, "sites": [["Sc", "1a", 0, 0, 0], ["Ni", "3c", 0, 0.5, 0.5]], "relaxed_in": "r²SCAN", "before_relaxation": {"source": "a calculated one from the Materials Project", "space_group": "Pm-3m", "cell": {"a": 3.675}, "sites": [["Sc", "1a", 0, 0, 0], ["Ni", "3c", 0, 0.5, 0.5]]}}, "notes_on_the_results": {"notes": ["The crystal lies 38 meV per atom above another structure of this formula, one built by analogy with a form of YNi₃, in space group R-3m. That structure has a formation energy of −0.401 eV per atom and 12.9 Å³ per atom, and is listed with 12 atoms in its primitive cell. On its own mesh of k-points, that structure's gap is zero in r²SCAN.", "DFT often gives a metal weak moments that the real one lacks, so this one's may not be real."]}, "run_times": {"relaxation_and_ground_state": ["r²SCAN single point, 8 runs: from 3 s (4 atoms, 864 k-points, light settings) to 41 s (8 atoms, 432 k-points, spin-polarised, light settings) on 4 vCPUs, summing to 2.5 min.", "r²SCAN relaxation, 3 runs (4 atoms, 5 steps): from 9 s (4,394 k-points) to 45 s (4,394 k-points, spin-polarised) on 4 vCPUs, summing to 72 s.", "r²SCAN single point with band energies (4 atoms, 4,394 k-points, bands at 176 k-points, spin-polarised): 11 s on 4 vCPUs (AMD EPYC 9R45).", "Together these used 16 vCPU-minutes."]}}